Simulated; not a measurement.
{"step": "Zr(CH3NCH2)* → Zr* + CH3NCH2*", "face": "D0₂₃-ZrAl₃(110)", "about": "Part of a network of reactions for the thermal atomic layer deposition of ZrAl3 on itself. The slab was cut from the crystal at rev-vdW-DF2's lattice (a = 4.007, c = 17.296 Å), and is 8.6 Å thick, with its lowest 57% of atoms held and Al outermost. In rev-vdW-DF2 it had the lowest surface energy of 26 endings of 5 low-index faces that aren't polar, each in its smallest cell, at chemical potentials midway between those of the film's equilibria with its two neighbouring solids. In rev-vdW-DF2's tests of this slab with Cl, CO and an adatom, a finer k-mesh than the energies' moved an energy of adsorption by up to 0.03 eV (1.9%), a wider cell (where the site was the same) by 0.01 eV (0.7%), and more held layers by 0.05 eV (3.6%), where the percentages are of those energies' mean size. The film is taken to be this form of the crystal, though it may grow in another, or be amorphous.", "method": "Plane-wave PAW DFT in our DFT code. rev-vdW-DF2 made the structures and vibrations, from starts that learned potentials proposed, and r²SCAN+rVV10, optB88-vdW and RPBE are single points on those structures. optB88-vdW is close kin to rev-vdW-DF2, so their agreement shows little, and RPBE has no dispersion, so it binds large fragments too weakly. A star marks what is adsorbed. Each fragment is alone in its cell on a clean face, where a film that grows is crowded and rough. Energies are electronic, with no zero-point energy unless they say so. The slab is Al66Zr18, with its lowest 48 atoms held, in a cell of 1.47 nm² by 25 Å, with a dipole correction. Its k-mesh is 2×2 shifted for structures and 3×3 shifted for energies, which are extrapolated from a Gaussian smearing of 0.2 eV. Each energy had a search for lower electronic states. rev-vdW-DF2's also tested for a magnet, and the other methods have spin only where it found one. Wavenumbers are with the slab held still, so by the reduced mass the stretch of a bond to one of its atoms is too low, by up to about half where that atom is much the lighter. Reactants and products are each at their lowest found, and apart, from runs that aren't among those timed here. Atoms count as bonded within 1.22 times the sum of their covalent radii plus 0.1 Å, and hollows of different stacking aren't told apart.", "search": "The learned potential PET-MAD began 18 scans and 40 guesses with the bonds half made, and refined the lowest, which it also tried at 24 other places. Another learned potential climbed from 32 copies of the lowest tops. DFT tried 1 of the lowest paths, and a lower one may exist. Moves between sites and conformers are taken to be faster than the step. One calculator jumped between all these structures, which is the likely cause of any warning on its trajectory's energy.", "known_errors": ["Against 15 barriers of small molecules on Ru, Rh, Ir and NiAl, derived from measurements (three are those of functionals that match molecular beams, one of them RPBE), the mean absolute error was 0.41 eV (46% of the mean size) in rev-vdW-DF2, 0.50 (55%) in r²SCAN+rVV10, 0.35 (39%) in optB88-vdW and 0.16 (18%) in RPBE. On average rev-vdW-DF2 put the 7 from the gas 0.56 eV (77%) too low, the 5 splittings on the surface 0.29 eV (31%) too low and the 3 recombinations 0.28 eV (22%) too high. In rev-vdW-DF2, 29 differences between them of over 0.2 eV (0.87 on average) were 58% off, and 86% had the right sign. So rev-vdW-DF2 missed our pass mark (0.2 eV and 25%, with differences under 50% off and 85% right in sign). RPBE met it. Trends between faces are barely tested. No measured case had a halogen, a precursor or a large ligand, or was on Mo or a silicide.", "In all 26 whole reactions that were checked against tabulated enthalpies (of metal halides, carbonyls and RuO₄), all four methods put the way from the gaseous precursor to the film too far uphill, by a mean 1.6 to 1.9 eV a molecule (47% to 57% of the mean size). Their spread doesn't show this error, and how it's shared among the steps is unknown.", "A random 162 steps were searched again on PET-MAD alone, about three times as hard and from another seed. In rev-vdW-DF2 its top was over 0.1 eV lower (about 14% of a typical barrier) in 24, and that much higher in 11. Only 10 of the lower ones were converged saddles that lead to the products, and those were at most 0.5 eV lower.", "As a test of the program alone, VASP made r²SCAN+rVV10 single points on the same structures for 1099 steps of smaller fragments without spin. Its barriers differed from our DFT code's by a mean 0.004 eV (0.6% of their mean size), and by at most 0.03."], "outcome": "The top is a saddle that was converged on DFT's forces, with a negative curvature along its mode. DFT relaxations from its two sides gave the structures before and after it. Those could stop at 0.05 eV/Å, so either may be a shelf and no true minimum.", "top_above_the_reactants_eV": {"rev-vdW-DF2": 1.23, "r²SCAN+rVV10": 1.34, "optB88-vdW": 1.14, "RPBE": 1.11, "range": "0.23 eV, 19% of their mean size (0.20 eV without RPBE)"}, "reaction_energy_eV": {"rev-vdW-DF2": 0.71, "r²SCAN+rVV10": 0.77, "optB88-vdW": 0.65, "RPBE": 0.8, "range": "0.15 eV, 20% of their mean size (0.12 eV without RPBE)", "signs": "agree"}, "rates": {"about": "By transition-state theory, at kT/h over the highest in free energy of the top and the two sides, with no tunnelling, diffusion or count of equivalent paths. Where two fragments meet, a constant is per site, and is to be multiplied by both coverages. The adsorbate's atoms vibrate harmonically on a rigid slab, with imaginary modes and those under 50 cm⁻¹ raised to that, which understates the entropy of what is loosely bound.", "°C": [200, 300, 400], "forward": {"rev-vdW-DF2_zero_point_change_to_the_top_eV": -0.01, "rev-vdW-DF2_prefactor_over_the_top_at_300_°C_per_s": "4.3e+12", "log10_rate_constant_per_s": {"rev-vdW-DF2": [-0.4, 1.9, 3.5], "r²SCAN+rVV10": [-1.6, 0.9, 2.7], "optB88-vdW": [0.5, 2.7, 4.2], "RPBE": [0.9, 3.0, 4.4], "range": [2.5, 2.1, 1.7], "range_without_RPBE": [2.1, 1.8, 1.5]}}, "backward": {"rev-vdW-DF2_zero_point_change_to_the_top_eV": -0.03, "rev-vdW-DF2_prefactor_over_the_top_at_300_°C_per_s": "1.2e+13", "log10_rate_constant_per_s": {"rev-vdW-DF2": [7.8, 8.8, 9.4], "r²SCAN+rVV10": [7.3, 8.3, 9.1], "optB88-vdW": [8.1, 9.0, 9.7], "RPBE": [10.2, 10.7, 11.1], "range": [2.9, 2.4, 2.0], "range_without_RPBE": [0.8, 0.7, 0.6]}}}, "in_rev-vdW-DF2": {"apart": {"Zr(CH3NCH2)*": "Zr to 5 Al and 1 Zr; C to 1 Al; N to 1 Al", "Zr*": "Zr to 5 Al and 2 Zr", "CH3NCH2*": "C to 1 Al; N to 1 Al and 1 Zr"}, "along_the_path": {"before": {"eV_against_the_top_on_the_structures_mesh": -0.87, "parting_Zr1–N5_Å": 2.18, "bonded": "Zr to 5 Al and 1 Zr; C to 1 Al; N to 1 Al"}, "top": {"eV_against_the_top_on_the_structures_mesh": 0.0, "parting_Zr1–N5_Å": 3.55, "bonded": "Zr to 5 Al and 2 Zr; C to 1 Al; N to 1 Al"}, "after": {"eV_against_the_top_on_the_structures_mesh": -0.44, "parting_Zr1–N5_Å": 4.36, "bonded": "Zr to 5 Al and 1 Zr; C to 1 Al; N to 1 Al and 1 Zr"}}, "at_the_top": {"bonds_to_the_slab_Å": {"Zr1–Al(s)": [2.67, 2.79, 2.81, 2.85, 2.87], "Zr1–Zr(s)": [3.8, 3.85], "C2–Al(s)": [2.03], "N5–Al(s)": [1.86]}, "own_bonds_Å": {"C2–H3": 1.11, "C2–H4": 1.11, "C2–N5": 1.47, "N5–C6": 1.45, "C6–H7": 1.1, "C6–H8": 1.11, "C6–H9": 1.11}, "bader_charge_e": -0.8, "bader_charges_e": {"Zr1": 0.59, "C2": -0.31, "H3": -0.02, "H4": -0.02, "N5": -1.34, "C6": 0.34, "H7": -0.01, "H8": -0.01, "H9": -0.01}, "work_function_eV": {"clean": 4.21, "with_it": 3.81}, "d_band_centre_of_the_bonded_atoms_when_clean_eV": 1.24, "largest_move_of_a_slab_atom_Å": 0.43, "wavenumbers_cm-1": "65i 92 96 139 158 176 187 248 270 407 564 616 904 1067 1076 1086 1143 1186 1382 1403 1414 1443 2849 2856 2879 2889 2963", "structure_Å": "Zr1 0.00 0.00 1.13; C2 -4.30 -0.79 2.03; H3 -5.29 -0.48 2.42; H4 -3.85 -1.46 2.79; N5 -3.47 0.40 1.78; C6 -3.62 1.45 2.78; H7 -2.99 2.32 2.52; H8 -4.67 1.78 2.85; H9 -3.33 1.09 3.79; Zr(s) 1.86 2.07 -1.45; Zr(s) -2.13 -1.90 -1.46; Al(s) -0.04 0.00 -1.54; Al(s) -2.58 0.55 0.16; Al(s) -0.59 2.52 0.09; Al(s) 0.46 -2.49 -0.20; Al(s) 2.49 -0.51 -0.16; Al(s) -4.60 -1.65 0.21"}}, "run_times": ["a search for a fragment's poses with the learned potential PET-MAD (93 atoms): 495 s on 16 vCPUs (AMD EPYC).", "a search for a step's saddles with the learned potential PET-MAD (93 atoms): 1,508 s on 16 vCPUs (Intel Xeon).", "rev-vdW-DF2 search for a saddle and its ends in our DFT code, with the learned potential PET-MAD choosing the steps (93 atoms): 595 s on 16 vCPUs (Intel Xeon).", "rev-vdW-DF2 relaxation of a slab in our DFT code (84 atoms): 34 s on 16 vCPUs (Intel Xeon).", "rev-vdW-DF2 single point on a slab in our DFT code, with a search for lower electronic states, 3 runs (84 to 93 atoms): 63 to 379 s each on 16 vCPUs (AMD EPYC, Intel Xeon).", "r²SCAN+rVV10 single point on a slab in our DFT code, with a search for lower electronic states, 2 runs (84 to 93 atoms): 99 to 187 s each on 16 vCPUs (AMD EPYC, Intel Xeon).", "optB88-vdW single point on a slab in our DFT code, with a search for lower electronic states, 2 runs (84 to 93 atoms): 56 to 59 s each on 16 vCPUs (AMD EPYC, Intel Xeon).", "RPBE single point on a slab in our DFT code, with a search for lower electronic states, 2 runs (84 to 93 atoms): 31 to 42 s each on 16 vCPUs (AMD EPYC).", "searches for saddles and their ends with a learned potential, and not DFT (93 atoms): 26 s on one shared H100.", "rev-vdW-DF2 force constants of an adsorbate by finite differences in our DFT code, 2 runs (93 atoms): 344 to 486 s each on 16 vCPUs (AMD EPYC, Intel Xeon)."]}